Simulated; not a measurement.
{"formula": "Ba3Mg4Ag4", "space_group": "Immm", "property": "plasma frequency and Fermi velocity", "method": {"name": "r²SCAN", "program": "The DFT code and BoltzTraP2 26.3.1", "known_error": "In our tests on 28 metals, its plasma frequencies missed the measured ones by 13% in the median and were mostly too high, most of all in the magnets Fe and FeSn, at 1.7 and 2.6 times the measured."}, "notes": ["BoltzTraP2 interpolated the bands from 308 irreducible k-points. The sums over the Fermi surface are at 300 K, without spin–orbit coupling. The plasma frequency is Drude's, unscreened. All electrons are taken to have one mean free path λ, which isn't calculated. Correlations that make electrons heavier are left out."], "structure": {"cell": {"a": 4.671, "b": 8.46, "c": 15.98}, "sites": [["Ba", "2a", 0, 0, 0], ["Ba", "4j", 0.5, 0, 0.3783], ["Mg", "8l", 0, 0.3105, 0.3207], ["Ag", "4h", 0, 0.1975, 0.5], ["Ag", "4i", 0, 0, 0.221]], "relaxed_in": "r²SCAN", "starting_structure": "a calculated one from the Alexandria database"}, "values": {"plasma_frequency_eV": 3.03, "rms_fermi_velocity_1e5_m_per_s": 4.3, "resistivity_times_mean_free_path_1e-16_ohm_m2": 24.8, "lowest_plasma_frequency_eV": 2.34, "highest_plasma_frequency_eV": 3.49, "resistivity_times_mean_free_path_along_best_axis_1e-16_ohm_m2": 19.5, "resistivity_times_mean_free_path_along_worst_axis_1e-16_ohm_m2": 41.0}, "ground_state": {"method": "r²SCAN", "program": "dft", "energy_above_hull_meV_per_atom": 18, "magnetic_order": "none"}, "notes_on_the_results": {"notes": ["The plasma frequency is 3.49 eV along a, 3.14 along b and 2.34 along c, with a root mean square of 3.03. On their own k-mesh, these sums have 0.54 states per eV and atom at the Fermi level.", "The resistivity times λ is 19.5 × 10⁻¹⁶ Ω m² along a, 22.1 along b and 41.0 along c, with a harmonic mean of 24.8."]}, "run_times": {"this_property": ["r²SCAN single point with band energies, 5 runs (11 atoms, 135 k-points): from 10 s (bands at 51 k-points) to 22 s (bands at 320 k-points) on 16 vCPUs (AMD EPYC), summing to 87 s.", "BoltzTraP2, band interpolation and Boltzmann transport, 3 runs (11 atoms, 7 bands): from 4 s (135 irreducible k-points) to 5 s (51 irreducible k-points) on 4 vCPUs (Intel Xeon), summing to 13 s.", "Together these used 24 vCPU-minutes."]}}